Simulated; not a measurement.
{"formula": "CsPa2Br8", "space_group": "P-1", "property": "magnetic ground state among collinear orders", "method": {"name": "r²SCAN+rVV10", "program": "dft", "known_error": "On compounds of Ce, Yb and the actinides in our tests, it told rightly whether a magnet has a net moment or is an antiferromagnet in 29 of 41, and gave moments to 30 of 43 that have no magnetic order. Its competing phases and elements may have used any of our builds. Put on one zero, their energies agreed within 0.13 meV per atom in nine of ten, but about one magnetic run in fifty ended in another state."}, "notes": ["The moments are spins alone, and a site's is that within a sphere whose radius is about 0.4 of its atom's shortest bond.", "The values with spin–orbit coupling rest on a further run, with no atom moved and the spins started along c. All the others leave it out.", "Few compounds of Pa have been made, so a missing competing phase is likelier than usual.", "A partly filled 5f shell has several states in r²SCAN, and a calculation can end in one that is up to 0.1 eV per atom above the lowest, with another gap and another ranking of the magnetic orders. An order of the 5f electrons can distort a crystal far more here than it really does: in our tests it strained a cubic one by 3.5%.", "The moments on protactinium are the spins alone, without the orbital moment, which opposes the spin and is usually as large or larger. The real moments on protactinium, and their order, may be quite different, or they may vanish.", "r²SCAN puts the filled 5f levels of protactinium too high and the empty ones too low, so the real gap may be much wider than r²SCAN's, as it was by 1.5 to 2 eV in our tests of three dioxides.", "With spin–orbit coupling a gap in r²SCAN+rVV10 is usually too narrow, so it needn't be nearer the real one than the gap without."], "caution": "Some of these results are doubtful; see the notes after them.", "values": {"magnetic_order": "ferromagnetic", "kind_of_order_is_decided_in_this_method": false, "net_moment_μB_per_formula_unit": 3.0, "magnetisation_T": 0.08, "site_moments_μB": {"Pa": 1.19}, "with_spin_orbit": {"sizes_of_spin_moments_μB": {"Pa": 1.12}, "net_spin_moment_μB_per_formula_unit": 2.89}, "without_it_on_the_same_k_points": {"sizes_of_spin_moments_μB": {"Pa": 1.19}, "net_spin_moment_μB_per_formula_unit": 3.0}, "list_of_orders": [{"order": "spins opposed in none of the Pa–Pa pairs at 3.71 Å, all at 4.43 Å, all at 6.30 Å and all at 8.83 Å", "energy_meV_per_magnetic_atom": -0.1}, {"order": "spins opposed in none of the Pa–Pa pairs at 3.71 Å, none at 4.43 Å, none at 6.30 Å and all at 8.83 Å", "energy_meV_per_magnetic_atom": -0.1}, {"order": "spins opposed in none of the Pa–Pa pairs at 3.71 Å, all at 4.43 Å, none at 6.30 Å and all at 8.83 Å", "energy_meV_per_magnetic_atom": -0.1}, {"order": "spins opposed in none of the Pa–Pa pairs at 3.71 Å, all at 4.43 Å, none at 6.30 Å and none at 8.83 Å", "energy_meV_per_magnetic_atom": 0.0}, {"order": "parallel spins", "energy_meV_per_magnetic_atom": 0}, {"order": "spins opposed in all of the Pa–Pa pairs at 3.71 Å, all at 4.43 Å, all at 6.30 Å and all at 8.83 Å (0.7 to 1.2 μB on Pa)", "energy_meV_per_magnetic_atom": 69}]}, "structure": {"cell": {"a": 7.511, "b": 7.525, "c": 9.131, "alpha": 69.79, "beta": 76.36, "gamma": 65.41}, "sites": [["Cs", "1a", 0, 0, 0], ["Pa", "2i", 0.2762, 0.2356, 0.4832], ["Br", "2i", 0.1387, 0.6801, 0.3826], ["Br", "2i", 0.1745, 0.2539, 0.206], ["Br", "2i", 0.3245, 0.8163, 0.6488], ["Br", "2i", 0.3468, 0.2596, 0.757]], "relaxed_in": "r²SCAN+rVV10", "starting_structure": "a calculated one from the Alexandria database"}, "ground_state": {"method": "r²SCAN+rVV10", "program": "dft", "energy_above_hull_meV_per_atom": 98}, "notes_on_the_results": {"notes": ["By their coarse meshes of k-points, the list's energies can be several meV off.", "The crystal's relaxation began in space group C2/m with 11 atoms in the primitive cell, and didn't keep that symmetry.", "The magnetic order is undecided, since the lowest states are too close to rank with confidence. One of them has opposed spins and no net moment, and the values are for another.", "No state is clearly lower than this one, of those found from 35 collinear starts. The list's distances and energies, per Pa, are from rougher runs with fewer k-points, on one structure close to the final one. With the two compared states relaxed and with the full k-points, the lowest of them lies 0.1 meV per Pa below this state, which is too little to count. The gap depends on the order: in r²SCAN+rVV10 and on the same k-points, another tied state, with opposed spins and no net moment, has a gap that is 0.19 eV wider. The list leaves out further states, from +0.1 up.", "The states in the list of orders may have different fillings of the f orbitals, and much of their differences in energy may not be a coupling of the spins.", "Parallel spins gain 96 meV per Pa by a distortion that changes the crystal's symmetry, to which an opposed order led. Much of that gain may come from another filling of the f orbitals, and not from the atoms' moves."]}}